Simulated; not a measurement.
{"step": "SiBr* + H* → HBr* + Si*", "face": "ZrSi₂(021)", "about": "Part of a network of reactions for the thermal atomic layer deposition of ZrSi2 on itself. The slab was cut from the crystal at rev-vdW-DF2's lattice (a = 3.698, b = 14.789, c = 3.674 Å), and is 8.9 Å thick, with its lowest 56% of atoms held and Si outermost. In rev-vdW-DF2 it had the lowest surface energy, by only 2.8%, of 36 endings of 9 low-index faces that aren't polar, each in its smallest cell, at chemical potentials midway between those of the film's equilibria with its two neighbouring solids. In rev-vdW-DF2's tests of this slab with Cl, CO and an adatom, a finer k-mesh than the energies' moved an energy of adsorption by up to 0.02 eV (1.3%), a wider cell (where the site was the same) by 0.03 eV (2.3%), and more held layers by 0.10 eV (7.1%), where the percentages are of those energies' mean size. By rev-vdW-DF2's static energies this ending would take up more Si even at the film's Si-poor limit, so a lone fragment here binds to a face that would probably be partly covered.", "method": "Plane-wave PAW DFT in our DFT code. rev-vdW-DF2 made the structures and vibrations, from starts that learned potentials proposed, and r²SCAN+rVV10, optB88-vdW and RPBE are single points on those structures. optB88-vdW is close kin to rev-vdW-DF2, so their agreement shows little, and RPBE has no dispersion, so it binds large fragments too weakly. A star marks what is adsorbed. Each fragment is alone in its cell on a clean face, where a film that grows is crowded and rough. Energies are electronic, with no zero-point energy unless they say so. The slab is Zr18Si36, with its lowest 30 atoms held, in a cell of 0.92 nm² by 25 Å, with a dipole correction. Its k-mesh is 2×2 shifted for structures and 3×3 for energies, which are extrapolated from a Gaussian smearing of 0.2 eV. Each energy had a search for lower electronic states. rev-vdW-DF2's also tested for a magnet, and the other methods have spin only where it found one. Wavenumbers are with the slab held still, so by the reduced mass the stretch of a bond to one of its atoms is too low, by up to about half where that atom is much the lighter. Reactants and products are each at their lowest found, and apart, from runs that aren't among those timed here. Atoms count as bonded within 1.22 times the sum of their covalent radii plus 0.1 Å, and hollows of different stacking aren't told apart.", "search": "The learned potential PET-MAD began 18 scans and 40 guesses with the bonds half made, and refined the lowest, which it also tried at 24 other places. Another learned potential climbed from 32 copies of the lowest tops. DFT tried 2 of the lowest paths, and a lower one may exist. Moves between sites and conformers are taken to be faster than the step. One calculator jumped between all these structures, which is the likely cause of any warning on its trajectory's energy.", "known_errors": ["Against 15 barriers of small molecules on Ru, Rh, Ir and NiAl, derived from measurements (three are those of functionals that match molecular beams, one of them RPBE), the mean absolute error was 0.41 eV (46% of the mean size) in rev-vdW-DF2, 0.50 (55%) in r²SCAN+rVV10, 0.35 (39%) in optB88-vdW and 0.16 (18%) in RPBE. On average rev-vdW-DF2 put the 7 from the gas 0.56 eV (77%) too low, the 5 splittings on the surface 0.29 eV (31%) too low and the 3 recombinations 0.28 eV (22%) too high. In rev-vdW-DF2, 29 differences between them of over 0.2 eV (0.87 on average) were 58% off, and 86% had the right sign. So rev-vdW-DF2 missed our pass mark (0.2 eV and 25%, with differences under 50% off and 85% right in sign). RPBE met it. Trends between faces are barely tested. No measured case had a halogen, a precursor or a large ligand, or was on Mo or a silicide.", "A random 162 steps were searched again on PET-MAD alone, about three times as hard and from another seed. In rev-vdW-DF2 its top was over 0.1 eV lower (about 14% of a typical barrier) in 24, and that much higher in 11. Only 10 of the lower ones were converged saddles that lead to the products, and those were at most 0.5 eV lower.", "As a test of the program alone, VASP made r²SCAN+rVV10 single points on the same structures for 1099 steps of smaller fragments without spin. Its barriers differed from our DFT code's by a mean 0.004 eV (0.6% of their mean size), and by at most 0.03."], "outcome": "On the lowest proposed path DFT couldn't converge this step's saddle, so the barrier is only an estimate, which may be too high or too low. The top is no stationary point: DFT relaxed it with its reacting coordinates held where PET-MAD's path was highest, and with springs on any other bond within the adsorbate that was about to part. ", "reaction_energy_eV": {"rev-vdW-DF2": 1.56, "r²SCAN+rVV10": 1.75, "optB88-vdW": 1.51, "RPBE": 1.68, "range": "0.24 eV, 15% of their mean size (0.24 eV without RPBE)", "signs": "agree"}, "in_rev-vdW-DF2": {"apart": {"SiBr*": "Si to 3 Si and 2 Zr", "H*": "H to 1 Si and 1 Zr", "HBr*": "Br to 1 Zr", "Si*": "Si to 2 Si and 2 Zr"}, "at_the_top": {"bonds_to_the_slab_Å": {"Si1–Si(s)": [2.38, 2.38, 2.53], "Si1–Zr(s)": [2.87, 2.87], "H3–Si(s)": [1.86]}, "own_bonds_Å": {"Si1–Br2": 2.89, "Br2–H3": 1.64}, "bader_charge_e": -0.37, "bader_charges_e": {"Si1": -0.11, "Br2": -0.31, "H3": 0.05}, "work_function_eV": {"clean": 4.95, "with_it": 5.09}, "d_band_centre_of_the_bonded_atoms_when_clean_eV": 1.31, "largest_move_of_a_slab_atom_Å": 0.18, "wavenumbers_cm-1": "205i 13 75 171 208 287 475 578 634", "structure_Å": "Si1 0.00 0.00 0.40; Br2 -1.25 0.83 2.87; H3 -2.15 1.44 1.63; Si(s) 0.25 -0.17 -2.11; Zr(s) -0.34 2.41 -1.11; Zr(s) -2.36 -0.60 -1.11; Si(s) -0.14 -2.21 -0.47; Si(s) 2.00 0.96 -0.47; Si(s) -2.95 1.99 0.05"}}, "run_times": ["a search for a fragment's poses with the learned potential PET-MAD (56 atoms): 81 s on 16 vCPUs (AMD EPYC).", "a search for a step's saddles with the learned potential PET-MAD (57 atoms): 1,171 s on 16 vCPUs (AMD EPYC).", "rev-vdW-DF2 search for a saddle and its ends in our DFT code, with the learned potential PET-MAD choosing the steps, 2 runs (57 atoms): 214 to 942 s each on 16 vCPUs (AMD EPYC).", "rev-vdW-DF2 relaxation of a slab in our DFT code (54 atoms): 18 s on 16 vCPUs (AMD EPYC).", "rev-vdW-DF2 single point on a slab in our DFT code, with a search for lower electronic states, 3 runs (54 to 57 atoms): 11 to 530 s each on 16 vCPUs (AMD EPYC, Intel Xeon).", "r²SCAN+rVV10 single point on a slab in our DFT code, with a search for lower electronic states, 2 runs (54 to 57 atoms): 105 to 110 s each on 16 vCPUs (Intel Xeon).", "optB88-vdW single point on a slab in our DFT code, with a search for lower electronic states, 2 runs (54 to 57 atoms): 50 s each on 16 vCPUs (Intel Xeon).", "RPBE single point on a slab in our DFT code, with a search for lower electronic states, 2 runs (54 to 57 atoms): 16 s each on 16 vCPUs (AMD EPYC).", "searches for saddles and their ends with a learned potential, and not DFT (57 atoms): 24 s on one shared H100.", "rev-vdW-DF2 force constants of an adsorbate by finite differences in our DFT code (57 atoms): 196 s on 16 vCPUs (Intel Xeon)."]}